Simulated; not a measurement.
{"property": "hyperfine couplings of a paramagnetic defect, as ESR and ENDOR would see them", "host": "monoclinic HfO₂", "formula": "HfO2", "defect": "Rh on a site of Hf", "symbol": "Rh_Hf", "charge": 2, "spin_S": "3/2", "method": "Every coupling is calculated by DFT, and not measured, in the plane-wave PAW program VASP 6.6.1 (a patched build), with the tensors as in Szász, Hornos, Marsman and Gali (Phys. Rev. B 88, 075202). Each is under its method's name: the screened hybrid HSE06; DD-PBE0, an unscreened hybrid with a share of 1/ε∞ = 0.22 of exact exchange (with ε∞ from r²SCAN in our DFT code); the meta-GGA r²SCAN; or the GGA PBEsol. With less exact exchange a trapped carrier tends to spread further. The cell has 144 sites, on r²SCAN's lattice from our DFT code, with the Γ point alone, a cutoff of 400 eV and the PAW files Hf_sv, O and Rh_sv_GW. The starting structure and the spin came from an earlier search over sites, shapes and spins, in r²SCAN and HSE06 in our DFT code. HSE06 relaxed it at that spin, aiming at forces under 0.05 eV/Å. Each method was then made self-consistent at that one structure and spin, from HSE06's orbitals. The contact term includes VASP's perturbative term for the core's polarisation at O and Rh, which VASP finds with a GGA's potential in every method. It leaves out the frozen core's polarisation at Hf. No quadrupole coupling is given for Hf, as the field gradient there depends too much on the PAW file or on spin–orbit coupling. No zero-field splitting is given, since this method can't give one for spins on heavier atoms or on separate anions. The calculation is scalar-relativistic, with no spin–orbit coupling, and so has no g shift and no orbital term. It has no vibrations either. Nuclear spins, moments and abundances are from EasySpin's table, after Stone (IAEA INDC(NDS)-0658 and 0650).", "lab_check": "For transition-metal guests' own nuclei, the method missed its check against 28 measured couplings: HSE06's median error in a coupling's size was 39%, with 8 within 30%. DD-PBE0's was 39%, r²SCAN's 51% and PBEsol's 48%. Even the 16 d³ and d⁵ ions of V to Fe, which have little orbital moment, were all too small in size in HSE06, by 30 to 57%. The 5 d⁷ and d⁸ ions of Co, Ni and Cu, whose orbital term is left out, were all too large, by 15 to 216%. For nuclei other than transition-metal guests' own, the method passed its check against 73 measured couplings of 45 centres: HSE06's median error in a coupling's size was 7%, with 65 within 30%. DD-PBE0's was 7%, r²SCAN's 10% and PBEsol's 19%. HSE06's median error in 16 measured quadrupole couplings' sizes was 8%, and 58 of 71 centres had the point group of their source's model. Signs weren't checked, and many of the measured values were read from abstracts or from others' tables. Another 8 measured centres have no finished calculation.", "known_error": "In tests in HSE06 on a few centres, the largest coupling of the atom with the most spin changed by up to 7% in a cell twice as large (5 centres, in SiC, AlN, Si₃N₄ and HfO₂), by up to 3% with a higher cutoff and finer grids (9 centres), and by under 1% when relaxed further (10). In the first two of those tests, weaker couplings changed by up to 11% and 6%. All of those were at the Γ point. For five more centres in smaller cells of InGaZnO₄, In₂O₃ and ZnO, three of them at a mean-value point, the higher cutoff and finer grids changed none by over 4%. In narrower gaps the spin reaches further, and the errors are larger: for Se⁺ in Si, in PBEsol, 512 sites on a mesh changed the nearest Si's coupling by about 20%, and a weaker one by over a factor of two. Each PAW file was tested on a few small radicals or free ions, against all-electron X2C in PySCF in the same functional, with the coupling's operator by our own code. Each isotope below has VASP's error in a for the worst test with s-like spin, and for the worst with pure p or d spin, whose a comes from polarisation alone, where there was such a test. Those errors are percentages of the all-electron HSE06 value, and a positive one lies on the side away from zero. With p or d spin, much of r²SCAN's and PBEsol's difference from HSE06 in a is this error in the core's treatment, so b and the atoms' spins compare the functionals more fairly. The field gradients weren't tested in that way. Quadrupole couplings of B, Zn, Ga, Ge and In may be somewhat off. Searching 47 defects again, with three times the random moves, found a state that was over 0.1 eV lower at 5 of their 154 stable charges (3%), all in oxides.", "definitions": "Couplings are for H = S·A·I, with the state's whole spin S, and include the sign of the isotope's magnetic moment. The isotropic part a is the contact term. The axial part b is half of the dipolar principal value of largest size, so an axial tensor has a + 2b along its axis and a − b across it. At g = 2, 28.0 MHz splits a line by 1 mT. Vzz is the electric field gradient's principal value of largest size, and η is |Vxx − Vyy|/|Vzz|. In the methods other than HSE06, b and Vzz are from the principal values whose axes lie nearest to HSE06's. An atom's spin is the net spin, in electrons, of all the space that is nearer to it than to any other atom, so a vacancy's is shared among its neighbours. The parts by angular momentum are those within its PAW sphere, which misses much of a diffuse orbital and can take in some of a neighbour's. Places are in Å from the defect's middle. They and the axes are in the Cartesian frame of the primitive cell below. A small v is a vacancy.", "notes": ["The search met a lower state, at this charge or another, in which the host had rearranged further or another defect had formed. That state wasn't taken as a start.", "Another state, with S = 1/2, was relaxed too, and in HSE06 lies 0.12 eV above this one.", "Spin lies in the d shell of Rh. Except in high-spin d⁵ and octahedral d³, the missing orbital term can change its couplings by up to a factor of three, or even their sign."], "structure_in_HSE06": {"in_words": "One Rh lies on a 7-fold site of Hf, with 6 O at 1.85 to 2.13 Å.", "atoms_as_element_x_y_z_spin": ["Rh 0.00 0.00 0.00 1.14", "O -0.81 1.36 0.95 0.48", "O -0.64 0.71 -1.64 0.12", "O -1.59 -1.03 -0.08 0.14", "O 1.08 -1.40 -0.94 0.06", "O 1.61 1.16 -0.63 0.03", "O 0.78 -1.15 1.61 0.07", "O 1.44 1.30 2.08 0.78"]}, "spin_on_all_atoms_by_element": {"HSE06": {"Hf": -0.03, "O": 1.89, "Rh": 1.14}, "DD-PBE0": {"Hf": -0.03, "O": 1.9, "Rh": 1.13}, "r²SCAN": {"Hf": -0.03, "O": 1.92, "Rh": 1.11}, "PBEsol": {"Hf": 0.0, "O": 1.9, "Rh": 1.1}}, "isotopes": {"¹⁰³Rh": {"I": "1/2", "γ/2π_MHz/T": -1.348, "natural_abundance_percent": 100.0, "tests_on_radicals": {"with pure d spin": {"all_electron_a_in_HSE06_MHz": 95.3, "VASP's_error_percent": {"HSE06": 2, "r²SCAN": 7, "PBEsol": 1}}}}, "¹⁷O": {"I": "5/2", "γ/2π_MHz/T": -5.774, "Q_barn": -0.0256, "natural_abundance_percent": 0.038, "tests_on_radicals": {"with s-like spin": {"all_electron_a_in_HSE06_MHz": -275, "VASP's_error_percent": {"HSE06": 3, "r²SCAN": 15, "PBEsol": 6}}, "with pure p spin": {"all_electron_a_in_HSE06_MHz": -58.8, "VASP's_error_percent": {"HSE06": 5, "r²SCAN": 69, "PBEsol": 19}}, "VASP's_error_in_b_in_HSE06_percent": 2}}, "¹⁷⁷Hf": {"I": "7/2", "γ/2π_MHz/T": 1.728, "Q_barn": 3.37, "natural_abundance_percent": 18.6, "tests_on_radicals": {"with pure d spin": "none", "with s-like spin": {"all_electron_a_in_HSE06_MHz": 511, "VASP's_error_percent": {"HSE06": 10, "r²SCAN": 10, "PBEsol": 12}}, "VASP's_error_in_b_in_HSE06_percent": -7}}}, "about_the_shells": "No symmetry was imposed on the runs. The approximate point group has those of the crystal's operations that keep the nearby atoms within 0.07 Å (0.2 Å in a flexible network, if its bonds match), and the main spins and their couplings within 15%, in HSE06 or on a mesh if one was run. Spins and tensors are averaged over it, since the supercell and its k-point often have less symmetry than the defect. Where they split like nuclei by more than that, the group found is too low. A shell is the nuclei of one element that lie about as far from the defect's middle and whose principal values match within about 5% of the largest, by symmetry or by chance. Its values are their mean, and its place, neighbours and axis are those of one of them. Only the defect's own atoms, those with the most spin and the most strongly coupled are given, and none that lies nearly as close to the defect's image in the next cell. The values are for one frozen structure, whose spin can be gathered on fewer atoms than ESR finds. A real centre that hops or tunnels between like distortions shows their average, and one on another of the host's sites may differ.", "approximate_point_group": "C1", "shells": [{"nucleus": "¹⁰³Rh", "count": 1, "role": "the defect's own and the one with the most spin in HSE06", "place_Å": "0.00 0.00 0.00", "neighbours": "6 O at 1.85 to 2.13 Å", "spin_on_each_atom": {"HSE06": 1.141, "DD-PBE0": 1.13, "r²SCAN": 1.106, "PBEsol": 1.103}, "spin_in_its_sphere_in_HSE06": {"s": 0.003, "p": -0.001, "d": 1.132, "f": 0.001}, "isotropic_a_MHz": {"HSE06": 26.5, "DD-PBE0": 26.2, "r²SCAN": 24.2, "PBEsol": 17.3}, "core's_part_of_a_in_HSE06_MHz": 8.37, "axial_b_MHz": {"HSE06": -6.95, "DD-PBE0": -6.84, "r²SCAN": -5.61, "PBEsol": -3.95}, "principal_values_in_HSE06_MHz": [34.6, 32.3, 12.6], "axis_of_b_in_HSE06": "-0.40 0.69 0.60"}, {"nucleus": "¹⁷O", "count": 1, "place_Å": "1.44 1.30 2.09", "from_the_nearest_atom_with_the_most_spin_Å": 2.85, "neighbours": "3 Hf at 2.16 to 2.21 Å", "spin_on_each_atom": {"HSE06": 0.776, "DD-PBE0": 0.76, "r²SCAN": 0.668, "PBEsol": 0.488}, "spin_in_its_sphere_in_HSE06": {"s": 0.012, "p": 0.643}, "isotropic_a_MHz": {"HSE06": -16.4, "DD-PBE0": -15.3, "r²SCAN": -28.3, "PBEsol": -6.78}, "core's_part_of_a_in_HSE06_MHz": 34.3, "axial_b_MHz": {"HSE06": -40.0, "DD-PBE0": -39.3, "r²SCAN": -34.8, "PBEsol": -24.1}, "principal_values_in_HSE06_MHz": [-96.4, 24.1, 23.2], "axis_of_b_in_HSE06": "0.54 0.51 0.67", "quadrupole_coupling_eQVzz/h_MHz": {"HSE06": -12.8, "DD-PBE0": -12.5, "r²SCAN": -10.4, "PBEsol": -6.18}, "η_in_HSE06": 0.04}, {"nucleus": "¹⁷O", "count": 1, "place_Å": "-0.81 1.36 0.95", "from_the_nearest_atom_with_the_most_spin_Å": 1.85, "neighbours": "1 Rh at 1.85 Å and 2 Hf at 2.25 to 2.45 Å", "spin_on_each_atom": {"HSE06": 0.478, "DD-PBE0": 0.477, "r²SCAN": 0.467, "PBEsol": 0.471}, "spin_in_its_sphere_in_HSE06": {"s": 0.009, "p": 0.398}, "isotropic_a_MHz": {"HSE06": -14.7, "DD-PBE0": -13.4, "r²SCAN": -20.3, "PBEsol": -7.54}, "core's_part_of_a_in_HSE06_MHz": 22.4, "axial_b_MHz": {"HSE06": 13.2, "DD-PBE0": 13.1, "r²SCAN": 12.4, "PBEsol": 12.1}, "principal_values_in_HSE06_MHz": [-37.9, -17.9, 11.8], "axis_of_b_in_HSE06": "-0.26 0.75 0.61", "quadrupole_coupling_eQVzz/h_MHz": {"HSE06": -3.53, "DD-PBE0": -3.53, "r²SCAN": -3.68, "PBEsol": -3.62}, "η_in_HSE06": 0.27}, {"nucleus": "¹⁷O", "count": 1, "place_Å": "-1.59 -1.03 -0.08", "from_the_nearest_atom_with_the_most_spin_Å": 1.9, "neighbours": "1 Rh at 1.90 Å and 2 Hf at 2.11 to 2.17 Å", "spin_on_each_atom": {"HSE06": 0.142, "DD-PBE0": 0.145, "r²SCAN": 0.157, "PBEsol": 0.181}, "spin_in_its_sphere_in_HSE06": {"s": 0.003, "p": 0.115}, "isotropic_a_MHz": {"HSE06": -4.54, "DD-PBE0": -4.19, "r²SCAN": -6.94, "PBEsol": -2.75}, "core's_part_of_a_in_HSE06_MHz": 6.43, "axial_b_MHz": {"HSE06": -8.67, "DD-PBE0": -8.71, "r²SCAN": -8.33, "PBEsol": -6.83}, "principal_values_in_HSE06_MHz": [-21.9, 4.89, 3.37], "axis_of_b_in_HSE06": "0.63 -0.57 -0.52", "quadrupole_coupling_eQVzz/h_MHz": {"HSE06": -6.31, "DD-PBE0": -6.21, "r²SCAN": -5.81, "PBEsol": -5.38}, "η_in_HSE06": 0.4}, {"nucleus": "¹⁷O", "count": 1, "place_Å": "-0.64 0.71 -1.64", "from_the_nearest_atom_with_the_most_spin_Å": 1.9, "neighbours": "1 Rh at 1.90 Å and 2 Hf at 2.13 Å", "spin_on_each_atom": {"HSE06": 0.116, "DD-PBE0": 0.119, "r²SCAN": 0.126, "PBEsol": 0.141}, "spin_in_its_sphere_in_HSE06": {"s": 0.002, "p": 0.093}, "isotropic_a_MHz": {"HSE06": -4.4, "DD-PBE0": -4.14, "r²SCAN": -6.22, "PBEsol": -2.92}, "core's_part_of_a_in_HSE06_MHz": 5.25, "axial_b_MHz": {"HSE06": -7.82, "DD-PBE0": -7.83, "r²SCAN": -7.46, "PBEsol": -6.77}, "principal_values_in_HSE06_MHz": [-20.1, 4.59, 2.25], "axis_of_b_in_HSE06": "-0.55 0.79 0.29", "quadrupole_coupling_eQVzz/h_MHz": {"HSE06": -6.4, "DD-PBE0": -6.31, "r²SCAN": -5.95, "PBEsol": -5.59}, "η_in_HSE06": 0.11}, {"nucleus": "¹⁷O", "count": 1, "place_Å": "3.04 3.31 2.58", "from_the_nearest_atom_with_the_most_spin_Å": 5.18, "neighbours": "3 Hf at 2.05 to 2.12 Å", "spin_on_each_atom": {"HSE06": 0.083, "DD-PBE0": 0.088, "r²SCAN": 0.103, "PBEsol": 0.103}, "spin_in_its_sphere_in_HSE06": {"s": 0.002, "p": 0.074}, "isotropic_a_MHz": {"HSE06": -4.05, "DD-PBE0": -3.82, "r²SCAN": -5.4, "PBEsol": -2.31}, "core's_part_of_a_in_HSE06_MHz": 4.04, "axial_b_MHz": {"HSE06": -4.73, "DD-PBE0": -4.97, "r²SCAN": -5.55, "PBEsol": -5.16}, "principal_values_in_HSE06_MHz": [-13.5, 0.85, 0.52], "axis_of_b_in_HSE06": "0.65 0.76 -0.04", "quadrupole_coupling_eQVzz/h_MHz": {"HSE06": -0.66, "DD-PBE0": -0.74, "r²SCAN": -0.93, "PBEsol": -0.82}, "η_in_HSE06": 0.98}, {"nucleus": "¹⁷O", "count": 1, "place_Å": "0.78 -1.15 1.61", "from_the_nearest_atom_with_the_most_spin_Å": 2.13, "neighbours": "1 Rh at 2.13 Å and 3 Hf at 2.20 to 2.45 Å", "spin_on_each_atom": {"HSE06": 0.065, "DD-PBE0": 0.067, "r²SCAN": 0.064, "PBEsol": 0.059}, "spin_in_its_sphere_in_HSE06": {"s": 0.002, "p": 0.055}, "isotropic_a_MHz": {"HSE06": -4.78, "DD-PBE0": -4.56, "r²SCAN": -5.2, "PBEsol": -3.25}, "core's_part_of_a_in_HSE06_MHz": 3.0, "axial_b_MHz": {"HSE06": -2.28, "DD-PBE0": -2.35, "r²SCAN": -2.42, "PBEsol": -2.48}, "principal_values_in_HSE06_MHz": [-9.34, -4.67, -0.32], "quadrupole_coupling_eQVzz/h_MHz": {"HSE06": -4.44, "DD-PBE0": -4.4, "r²SCAN": -4.28, "PBEsol": -4.46}, "η_in_HSE06": 0.32}, {"nucleus": "¹⁷⁷Hf", "count": 1, "place_Å": "1.92 -0.38 3.35", "from_the_nearest_atom_with_the_most_spin_Å": 3.88, "neighbours": "7 O at 2.02 to 2.27 Å", "spin_on_each_atom": {"HSE06": -0.01, "DD-PBE0": -0.009, "r²SCAN": -0.009, "PBEsol": -0.004}, "spin_in_its_sphere_in_HSE06": {"p": -0.001, "d": -0.009}, "isotropic_a_MHz": {"HSE06": -5.73, "DD-PBE0": -5.57, "r²SCAN": -5.24, "PBEsol": -3.04}, "axial_b_MHz": {"HSE06": -0.19, "DD-PBE0": -0.19, "r²SCAN": -0.18, "PBEsol": -0.14}, "principal_values_in_HSE06_MHz": [-6.12, -5.56, -5.52], "axis_of_b_in_HSE06": "-0.05 0.83 -0.55"}], "agreement_between_methods": {"about": "Each is against HSE06. The overlap is 1 − Σ|s − s′|/Σ(|s| + |s′|) over all atoms, and is 1 where their spins are the same. The counts and the mean are over the shells above that have a principal value of 5 MHz or more in HSE06, and the mean is of the changes' sizes, in the principal value whose axis lies nearest to that of HSE06's largest. DD-PBE0 has nearly HSE06's share of exact exchange in this host, so their agreement is little test.", "DD-PBE0": {"overlap_of_the_atoms'_spins": 0.99, "shells_with_the_same_sign_of_a": "8 of 8", "same_strongest_shell": true, "mean_change_in_the_largest_principal_value_percent": 2}, "r²SCAN": {"overlap_of_the_atoms'_spins": 0.95, "shells_with_the_same_sign_of_a": "8 of 8", "same_strongest_shell": true, "mean_change_in_the_largest_principal_value_percent": 9}, "PBEsol": {"overlap_of_the_atoms'_spins": 0.89, "shells_with_the_same_sign_of_a": "8 of 8", "same_strongest_shell": true, "mean_change_in_the_largest_principal_value_percent": 27}}, "host_crystal": {"space_group": "P2_1/c", "primitive_cell_Å": ["5.1136 0.0000 -0.0068", "0.0000 5.1816 0.0000", "-0.8647 0.0000 5.2237"], "supercell_matrix": [[-1, 2, -1], [1, 2, 1], [2, -1, -1]], "nearest_image_Å": 12.4}, "run_times": ["a rough start in PBEsol or PBEsol+U, an HSE06 relaxation, and the couplings in HSE06 and then in the three other methods, in VASP (144 atoms): 11,087 s on 16 vCPUs (AMD EPYC).", "a rough start in PBEsol or PBEsol+U and an HSE06 relaxation of the other state, in VASP (144 atoms): 7,331 s on 16 vCPUs (Intel Xeon)."]}